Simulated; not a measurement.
{"formula": "Sc3RuRh2Ga3", "space_group": "P-62m", "property": "optical response and colour of a metal", "method": {"name": "r²SCAN", "program": "dft", "known_error": "In our tests on 21 metals, its reflectance near 633 nm missed the measured one by 4 percentage points in the median, but by 19 to 28 in copper, TiN and AuAl₂, and in an earlier test by 38 in VN."}, "notes": ["The spectrum is that of independent particles, without local fields or spin–orbit coupling. The free electrons' damping isn't calculated, but taken as 0.1 eV. The transitions between bands are smeared by 0.1 eV, and their lifetimes, which would smooth peaks and dips, are left out.", "A reflectance is a flat surface's at normal incidence, and the colour is that of its mirror reflection in daylight. They and ε are means over polarisations. The film is free-standing and has that mean ε, and the sunlight is AM1.5G. The sphere is far smaller than the wavelength, and a value for a range is a mean over photon energy. The dip is the lowest clear local minimum from 390 to 750 nm, and its place is only rough.", "The lowest plasmon is taken as the first energy at which ε₁ rises through zero with an ε₂ under 2, or under 5 if that zero is sharp. The strongest peak of energy loss can lie far higher. Over 8 eV ε₁ often grazes zero, so the plasmon can be many eV wide, and another zero could have counted. Its energy hasn't been tested against measurement."], "structure": {"cell": {"a": 7.268, "c": 3.244}, "sites": [["Sc", "3f", 0.3895, 0, 0], ["Ru", "1a", 0, 0, 0], ["Rh", "2d", "1/3", "2/3", 0.5], ["Ga", "3g", 0.724, 0, 0.5]], "relaxed_in": "r²SCAN", "starting_structure": "a calculated one from the Open Quantum Materials Database"}, "values": {"unscreened_plasma_energy_of_free_electrons_eV": 3.47, "least_unscreened_plasma_energy_over_polarisations_eV": 3.19, "polarisation_of_plasmon_and_onset": "along c", "lowest_plasmon_eV": 14.39, "interband_onset_eV": null, "reflectance_percent": {"450 nm": 48, "550 nm": 45, "633 nm": 44, "650 nm": 44}, "permittivity_at_633_nm": {"ε1": 5.0, "ε2": 14}, "dip_in_reflectance": {"wavelength_nm": 670, "reflectance_percent": 43}, "interband_ε2": {"0.5 eV": 67, "0.75 eV": 41, "1 eV": 31, "1.25 eV": 24, "1.5 eV": 18, "2 eV": 14, "3 eV": 18, "5 eV": 9.9}, "colour_CIELAB": {"L*": 73, "a*": 0, "b*": -3, "C*": 3}, "sunlight_absorbed_by_an_opaque_piece_percent": 45, "daylight_through_a_10_nm_film_percent": 27, "width_of_hyperbolic_range_eV": 0.0, "absorption_of_a_small_sphere_in_water_um2_per_um3": {"400 to 700 nm": 13, "700 to 1350 nm": 7.2}, "mean_interband_ε2_from_800_to_2500_nm": 34}, "ground_state": {"method": "r²SCAN", "program": "dft", "energy_above_hull_meV_per_atom": 41, "magnetic_order": "none"}, "notes_on_the_results": {"notes": ["The free electrons' plasma energy is 3.47 eV (3.2 across c and 4.0 along c). The plasmon is given for light polarised along c, where the crystal conducts best. That polarisation's ε₁ first rises through zero at 1.68 eV, but with an ε₂ of 16 that is too damped to count as a plasmon. The lowest zero that is sharp, or has little loss, is the plasmon at 14.39 eV.", "Up to 8 eV, the mean ε₂ of the transitions between bands has a local peak of 18 at 3.0 eV. For light polarised along c, the ε₂ of the transitions between bands is already over 1 at 0.3 eV, the lowest energy that is looked at, so no onset is given. A clear window, in which it stays under 1 just above the plasmon, is looked for only where the plasmon lies under 5 eV.", "At 633 nm, depending on the polarisation, it reflects 42% across c and 49% along c, a contrast of 7 points.", "Between 0.5 and 5 eV, a small sphere of it in water absorbs with its most prominent peak at 1.71 eV, where its cross-section for each volume is 13 μm² per μm³ and ε is 0.01 + 12i for the polarisation that absorbs most. By 5 eV that cross-section has risen further, to 54. The sphere's plasmon needs ε₁ near −3.5 and a small ε₂.", "From 3.06 eV to 3.63 eV, ε₁ is negative for one polarisation and positive for another, and that is the widest of several such stretches. But to count as hyperbolic it has to be larger in size than ε₂ in both, and no such range is 0.05 eV wide. Within that stretch it comes nearest at 3.43 eV, where ε is −3.4 + 11i across c and 3.9 + 13i along c."]}, "run_times": {"this_property": ["r²SCAN single point with independent-particle optics (9 atoms, 468 k-points, 137 bands, k·p interpolation between the k-points): 2.3 min on 4 vCPUs (Intel Xeon)."]}}